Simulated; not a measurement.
{"formula": "Mg2Ni(SeO3)2Cl2", "space_group": "C2/m", "property": "effective masses", "method": {"name": "r²SCAN+U without spin–orbit coupling or phonons, as the bare bands' conductivity masses, averaged over each edge's carriers at 300 K", "program": "The DFT code and BoltzTraP2 26.3.1"}, "notes": ["A carrier's mass is the harmonic mean over directions.", "The distance to the next band is the least at one k-point, among the states within 0.1 eV of the edge.", "The moments are held in their order, which a real crystal may have lost at 300 K. Another order, even of nearly the same energy, can halve or double a heavy mass.", "Values are capped at 50 mₑ. A heavier mass is only rough, and the interpolation's noise can make it far too light.", "These masses can depend strongly on the U, and with the same U two codes differed by a quarter in one of our tests. Real carriers in such a crystal may hop as small polarons, which are left out.", "The remaining notes are on the crystal's structure and ground state.", "In our tests on oxides of divalent Mn or Ni, the gap in r²SCAN with a U was mostly too narrow, by up to 1.8 eV.", "r²SCAN+U can choose the wrong magnetic order, or give one to a crystal that really has none."], "caution": "Some of these results are doubtful; see the notes after them.", "values": {"electron_mass_mₑ": "over 50", "electron_masses_by_direction_mₑ": {"at 18° from the normal to the bc plane": "over 50", "along b": "over 50", "at 18° from c": "over 50"}, "electron_density_of_states_mass_mₑ": 25, "effective_density_of_conduction_states_at_300_K_per_cm3": 3.2e+21, "distance_to_the_next_conduction_band_of_its_spin_eV": 0.53, "hole_mass_mₑ": 9.9, "hole_masses_by_direction_mₑ": {"along a": 4.7, "along b": 13, "normal to the ab plane": "over 50"}, "hole_density_of_states_mass_mₑ": 7.6, "effective_density_of_valence_states_at_300_K_per_cm3": 5.3e+20, "distance_to_the_next_valence_band_of_its_spin_eV": 0.1}, "structure": {"cell": {"a": 9.324, "b": 6.471, "c": 7.181, "beta": 117.22}, "sites": [["Mg", "4i", 0.4671, 0, 0.2018], ["Ni", "2a", 0, 0, 0], ["Se", "4i", 0.1437, 0, 0.7279], ["Cl", "4i", 0.2906, 0, 0.3746], ["O", "4i", 0.3459, 0, 0.8759], ["O", "8j", 0.076, 0.1879, 0.8382]], "relaxed_in": "r²SCAN+U (U = 2.4 eV on Ni)", "starting_structure": "a calculated one from the Open Quantum Materials Database"}, "ground_state": {"method": "r²SCAN+U", "program": "dft", "energy_above_hull_meV_per_atom": 59, "magnetic_order": "antiferromagnetic", "kind_of_order_is_decided_in_this_method": false}, "notes_on_the_results": {"notes": ["Electrons: 420 mₑ at 18° from the normal to the bc plane, 790 along b and 1000 at 18° from c, with a harmonic mean of 650. Their density-of-states mass, with all bands and valleys, is 25.2 mₑ. At the edge's own wavevector, the next band of its spin lies 0.74 eV higher. Among the states within 0.1 eV of the edge, that vertical distance falls to about 0.53 eV.", "Holes: 4.67 mₑ along a, 13.4 along b and 78 normal to the ab plane, with a harmonic mean of 9.94. Their density-of-states mass, with all bands and valleys, is 7.64 mₑ. At the edge's own wavevector, the next band of its spin lies 0.33 eV lower. Among the states within 0.1 eV of the edge, that vertical distance falls to about 0.10 eV.", "The magnetic cell is twice as large as the crystal's primitive cell. That folds the bands, so the next band can be the same one, brought from another wavevector.", "The remaining notes are on the crystal's structure and ground state.", "The magnetic order is undecided, since the lowest states are too close to rank with confidence.", "The gap depends on the order: in r²SCAN+U and on the same k-points, another state, with a net moment of 2.0 μB per formula unit, has a gap that is 0.13 eV narrower."], "on_the_method": {"known_error": "We have no test on magnets or on bands as narrow as its electrons' and holes', whose masses depend strongly on the functional and the U, and whose real carriers often hop as small polarons."}}, "run_times": {"this_property": ["r²SCAN+U single point with band energies, 5 runs (26 atoms, 120 k-points, spin-polarised): from 20 s (bands at 53 k-points) to 3.6 min (bands at 320 k-points) on 16 vCPUs, summing to 8.9 min.", "BoltzTraP2, band interpolation and Boltzmann transport (26 atoms, 8 bands, 278 irreducible k-points): 4 s on 4 vCPUs (AMD EPYC).", "Together these used 2.4 vCPU-hours."]}}